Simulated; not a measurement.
{"property": "hyperfine couplings of a paramagnetic defect, as ESR and ENDOR would see them", "host": "tetragonal SrTiO₃", "formula": "SrTiO3", "defect": "Tc on a site of Ti", "symbol": "Tc_Ti", "charge": 0, "spin_S": "3/2", "method": "Every coupling is calculated by DFT, and not measured, in the plane-wave PAW program VASP 6.6.1 (a patched build), with the tensors as in Szász, Hornos, Marsman and Gali (Phys. Rev. B 88, 075202). Each is under its method's name: the screened hybrid HSE06; DD-PBE0, an unscreened hybrid with a share of 1/ε∞ = 0.177 of exact exchange (with ε∞ from r²SCAN in our DFT code); the meta-GGA r²SCAN; or the GGA PBEsol. With less exact exchange a trapped carrier tends to spread further. The cell has 130 sites, on r²SCAN's lattice from our DFT code, with the Γ point alone, a cutoff of 400 eV and the PAW files O, Sr_sv_GW, Tc_sv_GW and Ti_sv. The starting structure and the spin came from an earlier search over sites, shapes and spins, in r²SCAN and HSE06 in our DFT code. HSE06 relaxed it at that spin, aiming at forces under 0.05 eV/Å. Each method was then made self-consistent at that one structure and spin, from HSE06's orbitals. The contact term includes VASP's perturbative term for the core's polarisation at O, Tc and Ti, which VASP finds with a GGA's potential in every method. No zero-field splitting is given, since this method can't give one for spins on heavier atoms or on separate anions. The calculation is scalar-relativistic, with no spin–orbit coupling, and so has no g shift and no orbital term. It has no vibrations either. Nuclear spins, moments and abundances are from EasySpin's table, after Stone (IAEA INDC(NDS)-0658 and 0650).", "lab_check": "For transition-metal guests' own nuclei, the method missed its check against 28 measured couplings: HSE06's median error in a coupling's size was 39%, with 8 within 30%. DD-PBE0's was 39%, r²SCAN's 51% and PBEsol's 48%. Even the 16 d³ and d⁵ ions of V to Fe, which have little orbital moment, were all too small in size in HSE06, by 30 to 57%. The 5 d⁷ and d⁸ ions of Co, Ni and Cu, whose orbital term is left out, were all too large, by 15 to 216%. For nuclei other than transition-metal guests' own, the method passed its check against 73 measured couplings of 45 centres: HSE06's median error in a coupling's size was 7%, with 65 within 30%. DD-PBE0's was 7%, r²SCAN's 10% and PBEsol's 19%. HSE06's median error in 16 measured quadrupole couplings' sizes was 8%, and 58 of 71 centres had the point group of their source's model. Signs weren't checked, and many of the measured values were read from abstracts or from others' tables. Another 8 measured centres have no finished calculation.", "known_error": "In tests in HSE06 on a few centres, the largest coupling of the atom with the most spin changed by up to 7% in a cell twice as large (5 centres, in SiC, AlN, Si₃N₄ and HfO₂), by up to 3% with a higher cutoff and finer grids (9 centres), and by under 1% when relaxed further (10). In the first two of those tests, weaker couplings changed by up to 11% and 6%. All of those were at the Γ point. For five more centres in smaller cells of InGaZnO₄, In₂O₃ and ZnO, three of them at a mean-value point, the higher cutoff and finer grids changed none by over 4%. In narrower gaps the spin reaches further, and the errors are larger: for Se⁺ in Si, in PBEsol, 512 sites on a mesh changed the nearest Si's coupling by about 20%, and a weaker one by over a factor of two. Each PAW file was tested on a few small radicals or free ions, against all-electron X2C in PySCF in the same functional, with the coupling's operator by our own code. Each isotope below has VASP's error in a for the worst test with s-like spin, and for the worst with pure p or d spin, whose a comes from polarisation alone, where there was such a test. Those errors are percentages of the all-electron HSE06 value, and a positive one lies on the side away from zero. With p or d spin, much of r²SCAN's and PBEsol's difference from HSE06 in a is this error in the core's treatment, so b and the atoms' spins compare the functionals more fairly. The field gradients weren't tested in that way. Quadrupole couplings of B, Zn, Ga, Ge and In may be somewhat off. Searching 47 defects again, with three times the random moves, found a state that was over 0.1 eV lower at 5 of their 154 stable charges (3%), all in oxides.", "definitions": "Couplings are for H = S·A·I, with the state's whole spin S, and include the sign of the isotope's magnetic moment. The isotropic part a is the contact term. The axial part b is half of the dipolar principal value of largest size, so an axial tensor has a + 2b along its axis and a − b across it. At g = 2, 28.0 MHz splits a line by 1 mT. Vzz is the electric field gradient's principal value of largest size, and η is |Vxx − Vyy|/|Vzz|. In the methods other than HSE06, b and Vzz are from the principal values whose axes lie nearest to HSE06's. An atom's spin is the net spin, in electrons, of all the space that is nearer to it than to any other atom, so a vacancy's is shared among its neighbours. The parts by angular momentum are those within its PAW sphere, which misses much of a diffuse orbital and can take in some of a neighbour's. Places are in Å from the defect's middle. They and the axes are in the Cartesian frame of the primitive cell below. A small v is a vacancy.", "notes": ["Spin lies in the d shell of Tc. Except in high-spin d⁵ and octahedral d³, the missing orbital term can change its couplings by up to a factor of three, or even their sign.", "In the search for starts, HSE06's perfect cell of this host gained energy by distorting, so some of the distortion here may be the host's own."], "structure_in_HSE06": {"in_words": "One Tc lies on a 6-fold site of Ti, with 6 O at 1.97 to 2.00 Å.", "atoms_as_element_x_y_z_spin": ["Tc 0.00 0.00 0.00 2.22", "O 0.00 0.11 1.96 0.11", "O -1.37 -1.41 0.04 0.11", "O -1.40 1.39 -0.11 0.10", "O 1.43 -1.38 0.07 0.09", "O 1.40 1.41 -0.09 0.08", "O 0.04 -0.11 -2.00 0.08", "Sr 2.76 0.00 -1.94 0.00", "Sr -0.03 2.78 -1.93 0.00", "Sr -0.03 -2.78 -1.93 0.00", "Sr 2.74 0.00 2.00 0.00", "Sr -2.80 0.00 -1.93 0.00", "Sr -0.03 -2.76 1.99 0.00", "Sr -0.03 2.76 1.99 0.00", "Sr -2.78 0.00 1.98 0.00"]}, "spin_on_all_atoms_by_element": {"HSE06": {"O": 0.64, "Sr": 0.01, "Tc": 2.22, "Ti": 0.13}, "DD-PBE0": {"O": 0.67, "Sr": 0.01, "Tc": 2.15, "Ti": 0.17}, "r²SCAN": {"O": 0.67, "Sr": 0.01, "Tc": 2.08, "Ti": 0.23}, "PBEsol": {"O": 0.77, "Sr": 0.03, "Tc": 1.83, "Ti": 0.37}}, "isotopes": {"⁹⁹Tc": {"I": "9/2", "γ/2π_MHz/T": 9.629, "Q_barn": -0.129, "natural_abundance_percent": 0.0, "tests_on_radicals": {"with pure d spin": {"all_electron_a_in_HSE06_MHz": -621, "VASP's_error_percent": {"HSE06": 1, "r²SCAN": 2, "PBEsol": 0}}}}, "¹⁷O": {"I": "5/2", "γ/2π_MHz/T": -5.774, "Q_barn": -0.0256, "natural_abundance_percent": 0.038, "tests_on_radicals": {"with s-like spin": {"all_electron_a_in_HSE06_MHz": -275, "VASP's_error_percent": {"HSE06": 3, "r²SCAN": 15, "PBEsol": 6}}, "with pure p spin": {"all_electron_a_in_HSE06_MHz": -58.8, "VASP's_error_percent": {"HSE06": 5, "r²SCAN": 69, "PBEsol": 19}}, "VASP's_error_in_b_in_HSE06_percent": 2}}, "⁴⁷Ti": {"I": "5/2", "γ/2π_MHz/T": -2.404, "Q_barn": 0.302, "natural_abundance_percent": 7.44, "tests_on_radicals": {"with pure d spin": {"all_electron_a_in_HSE06_MHz": 54.8, "VASP's_error_percent": {"HSE06": 21, "r²SCAN": -7}}, "with s-like spin": {"all_electron_a_in_HSE06_MHz": -40.1, "VASP's_error_percent": {"HSE06": -18, "r²SCAN": 28, "PBEsol": -20}}, "VASP's_error_in_b_in_HSE06_percent": 6}}}, "about_the_shells": "No symmetry was imposed on the runs. The approximate point group has those of the crystal's operations that keep the nearby atoms within 0.07 Å (0.2 Å in a flexible network, if its bonds match), and the main spins and their couplings within 15%, in HSE06 or on a mesh if one was run. Spins and tensors are averaged over it, since the supercell and its k-point often have less symmetry than the defect. Where they split like nuclei by more than that, the group found is too low. A shell is the nuclei of one element that lie about as far from the defect's middle and whose principal values match within about 5% of the largest, by symmetry or by chance. Its values are their mean, and its place, neighbours and axis are those of one of them. Only the defect's own atoms, those with the most spin and the most strongly coupled are given, and none that lies nearly as close to the defect's image in the next cell. The values are for one frozen structure, whose spin can be gathered on fewer atoms than ESR finds. A real centre that hops or tunnels between like distortions shows their average, and one on another of the host's sites may differ.", "approximate_point_group": "C1", "shells": [{"nucleus": "⁹⁹Tc", "count": 1, "role": "the defect's own and the one with the most spin in HSE06", "place_Å": "0.00 0.00 0.00", "neighbours": "6 O at 1.97 to 2.00 Å", "spin_on_each_atom": {"HSE06": 2.216, "DD-PBE0": 2.147, "r²SCAN": 2.081, "PBEsol": 1.83}, "spin_in_its_sphere_in_HSE06": {"s": 0.009, "p": 0.006, "d": 2.136, "f": 0.002}, "isotropic_a_MHz": {"HSE06": -330, "DD-PBE0": -314, "r²SCAN": -315, "PBEsol": -201}, "core's_part_of_a_in_HSE06_MHz": -74.2, "axial_b_MHz": {"HSE06": 0.25, "DD-PBE0": 0.31, "r²SCAN": 0.35, "PBEsol": 0.7}, "principal_values_in_HSE06_MHz": [-330, -330, -329], "quadrupole_coupling_eQVzz/h_MHz": {"HSE06": 1.12, "DD-PBE0": 1.01, "r²SCAN": 0.75, "PBEsol": 0.61}, "η_in_HSE06": 0.97}, {"nucleus": "¹⁷O", "count": 1, "place_Å": "0.00 0.11 1.96", "from_the_nearest_atom_with_the_most_spin_Å": 1.97, "neighbours": "1 Tc at 1.97 Å, 1 Ti at 1.99 Å and 3 Sr at 2.65 to 2.77 Å", "spin_on_each_atom": {"HSE06": 0.111, "DD-PBE0": 0.114, "r²SCAN": 0.115, "PBEsol": 0.125}, "spin_in_its_sphere_in_HSE06": {"s": 0.001, "p": 0.063}, "isotropic_a_MHz": {"HSE06": -0.64, "DD-PBE0": -0.39, "r²SCAN": -3.71, "PBEsol": 0.46}, "core's_part_of_a_in_HSE06_MHz": 3.83, "axial_b_MHz": {"HSE06": 3.02, "DD-PBE0": 3.01, "r²SCAN": 2.81, "PBEsol": 2.95}, "principal_values_in_HSE06_MHz": [5.4, -4.0, -3.32], "axis_of_b_in_HSE06": "0.04 0.06 1.00", "quadrupole_coupling_eQVzz/h_MHz": {"HSE06": -3.08, "DD-PBE0": -2.94, "r²SCAN": -2.84, "PBEsol": -2.46}, "η_in_HSE06": 0.04}, {"nucleus": "¹⁷O", "count": 2, "place_Å": "-1.37 -1.41 0.04", "from_the_nearest_atom_with_the_most_spin_Å": 1.97, "neighbours": "1 Ti at 1.96 Å, 1 Tc at 1.97 Å and 3 Sr at 2.73 to 2.78 Å", "spin_on_each_atom": {"HSE06": 0.104, "DD-PBE0": 0.107, "r²SCAN": 0.107, "PBEsol": 0.115}, "spin_in_its_sphere_in_HSE06": {"p": 0.057}, "isotropic_a_MHz": {"HSE06": -0.3, "DD-PBE0": -0.09, "r²SCAN": -3.26, "PBEsol": 0.7}, "core's_part_of_a_in_HSE06_MHz": 3.47, "axial_b_MHz": {"HSE06": 2.75, "DD-PBE0": 2.73, "r²SCAN": 2.54, "PBEsol": 2.65}, "principal_values_in_HSE06_MHz": [5.21, -3.24, -2.86], "axis_of_b_in_HSE06": "0.68 0.73 0.06", "quadrupole_coupling_eQVzz/h_MHz": {"HSE06": -2.95, "DD-PBE0": -2.82, "r²SCAN": -2.71, "PBEsol": -2.35}, "η_in_HSE06": 0.01}, {"nucleus": "¹⁷O", "count": 2, "place_Å": "1.43 -1.38 0.07", "from_the_nearest_atom_with_the_most_spin_Å": 1.99, "neighbours": "1 Ti at 1.92 Å, 1 Tc at 1.99 Å and 3 Sr at 2.71 to 2.78 Å", "spin_on_each_atom": {"HSE06": 0.086, "DD-PBE0": 0.087, "r²SCAN": 0.087, "PBEsol": 0.091}, "spin_in_its_sphere_in_HSE06": {"p": 0.041}, "isotropic_a_MHz": {"HSE06": 0.51, "DD-PBE0": 0.63, "r²SCAN": -2.09, "PBEsol": 1.25}, "core's_part_of_a_in_HSE06_MHz": 2.53, "axial_b_MHz": {"HSE06": 2.1, "DD-PBE0": 2.05, "r²SCAN": 1.88, "PBEsol": 1.92}, "principal_values_in_HSE06_MHz": [4.71, -1.71, -1.47], "axis_of_b_in_HSE06": "0.76 -0.65 -0.02", "quadrupole_coupling_eQVzz/h_MHz": {"HSE06": -2.7, "DD-PBE0": -2.56, "r²SCAN": -2.46, "PBEsol": -2.13}, "η_in_HSE06": 0.02}, {"nucleus": "¹⁷O", "count": 1, "place_Å": "0.04 -0.11 -2.00", "from_the_nearest_atom_with_the_most_spin_Å": 2.0, "neighbours": "1 Ti at 1.90 Å, 1 Tc at 2.00 Å and 2 Sr at 2.67 to 2.72 Å", "spin_on_each_atom": {"HSE06": 0.079, "DD-PBE0": 0.08, "r²SCAN": 0.079, "PBEsol": 0.083}, "spin_in_its_sphere_in_HSE06": {"p": 0.035}, "isotropic_a_MHz": {"HSE06": 0.79, "DD-PBE0": 0.88, "r²SCAN": -1.67, "PBEsol": 1.43}, "core's_part_of_a_in_HSE06_MHz": 2.17, "axial_b_MHz": {"HSE06": 1.85, "DD-PBE0": 1.8, "r²SCAN": 1.63, "PBEsol": 1.66}, "principal_values_in_HSE06_MHz": [4.5, -1.13, -1.0], "axis_of_b_in_HSE06": "-0.09 0.06 0.99", "quadrupole_coupling_eQVzz/h_MHz": {"HSE06": -2.62, "DD-PBE0": -2.49, "r²SCAN": -2.39, "PBEsol": -2.07}, "η_in_HSE06": 0.05}, {"nucleus": "¹⁷O", "count": 1, "place_Å": "-2.73 -2.86 1.93", "from_the_nearest_atom_with_the_most_spin_Å": 4.4, "neighbours": "2 Ti at 1.88 to 2.04 Å and 2 Sr at 2.66 to 2.70 Å", "spin_on_each_atom": {"HSE06": 0.005, "DD-PBE0": 0.006, "r²SCAN": 0.006, "PBEsol": 0.009}, "spin_in_its_sphere_in_HSE06": {"p": 0.004}, "isotropic_a_MHz": {"HSE06": -0.22, "DD-PBE0": -0.2, "r²SCAN": -0.33, "PBEsol": -0.11}, "core's_part_of_a_in_HSE06_MHz": 0.2, "axial_b_MHz": {"HSE06": -0.37, "DD-PBE0": -0.41, "r²SCAN": -0.43, "PBEsol": -0.53}, "principal_values_in_HSE06_MHz": [-0.97, 0.16, 0.15], "axis_of_b_in_HSE06": "0.64 0.66 -0.39", "quadrupole_coupling_eQVzz/h_MHz": {"HSE06": -1.03, "DD-PBE0": -0.9, "r²SCAN": -0.81, "PBEsol": -0.45}, "η_in_HSE06": 0.2}, {"nucleus": "⁴⁷Ti", "count": 3, "place_Å": "2.73 -2.79 0.05", "from_the_nearest_atom_with_the_most_spin_Å": 3.9, "neighbours": "6 O at 1.88 to 2.05 Å", "spin_on_each_atom": {"HSE06": 0.018, "DD-PBE0": 0.023, "r²SCAN": 0.03, "PBEsol": 0.045}, "spin_in_its_sphere_in_HSE06": {"d": 0.017}, "isotropic_a_MHz": {"HSE06": 0.86, "DD-PBE0": 0.9, "r²SCAN": 0.78, "PBEsol": 1.11}, "core's_part_of_a_in_HSE06_MHz": 0.33, "axial_b_MHz": {"HSE06": -0.06, "DD-PBE0": -0.07, "r²SCAN": -0.1, "PBEsol": -0.13}, "principal_values_in_HSE06_MHz": [0.93, 0.91, 0.74], "axis_of_b_in_HSE06": "0.77 -0.62 0.11", "quadrupole_coupling_eQVzz/h_MHz": {"HSE06": 3.05, "DD-PBE0": 3.06, "r²SCAN": 3.11, "PBEsol": 3.11}, "η_in_HSE06": 0.46}, {"nucleus": "¹⁷O", "count": 4, "place_Å": "-1.37 -1.37 3.84", "from_the_nearest_atom_with_the_most_spin_Å": 4.3, "neighbours": "2 Ti at 1.90 to 2.01 Å and 2 Sr at 2.67 to 2.70 Å", "spin_on_each_atom": {"HSE06": 0.004, "DD-PBE0": 0.005, "r²SCAN": 0.005, "PBEsol": 0.007}, "spin_in_its_sphere_in_HSE06": {"p": 0.003}, "isotropic_a_MHz": {"HSE06": -0.18, "DD-PBE0": -0.17, "r²SCAN": -0.27, "PBEsol": -0.07}, "core's_part_of_a_in_HSE06_MHz": 0.16, "axial_b_MHz": {"HSE06": -0.33, "DD-PBE0": -0.35, "r²SCAN": -0.37, "PBEsol": -0.45}, "principal_values_in_HSE06_MHz": [-0.84, 0.15, 0.14], "axis_of_b_in_HSE06": "-0.35 -0.39 0.85", "quadrupole_coupling_eQVzz/h_MHz": {"HSE06": -1.09, "DD-PBE0": -0.96, "r²SCAN": -0.86, "PBEsol": -0.52}, "η_in_HSE06": 0.09}], "agreement_between_methods": {"about": "Each is against HSE06. The overlap is 1 − Σ|s − s′|/Σ(|s| + |s′|) over all atoms, and is 1 where their spins are the same. The counts and the mean are over the shells above that have a principal value of 5 MHz or more in HSE06, and the mean is of the changes' sizes, in the principal value whose axis lies nearest to that of HSE06's largest.", "DD-PBE0": {"overlap_of_the_atoms'_spins": 0.98, "shells_with_the_same_sign_of_a": "3 of 3", "same_strongest_shell": true, "mean_change_in_the_largest_principal_value_percent": 4}, "r²SCAN": {"overlap_of_the_atoms'_spins": 0.95, "shells_with_the_same_sign_of_a": "3 of 3", "same_strongest_shell": true, "mean_change_in_the_largest_principal_value_percent": 45}, "PBEsol": {"overlap_of_the_atoms'_spins": 0.87, "shells_with_the_same_sign_of_a": "1 of 3", "same_strongest_shell": true, "mean_change_in_the_largest_principal_value_percent": 24}}, "host_crystal": {"space_group": "I4/mcm", "primitive_cell_Å": ["-5.5178 0.0000 0.0000", "0.0000 -5.5178 0.0000", "2.7589 2.7589 3.9129"], "supercell_matrix": [[-2, 1, 0], [-1, -1, 1], [2, 1, 3]], "nearest_image_Å": 12.3}, "run_times": ["a rough start in PBEsol or PBEsol+U, an HSE06 relaxation, and the couplings in HSE06 and then in the three other methods, in VASP (130 atoms): 8,011 s on 16 vCPUs (AMD EPYC)."]}